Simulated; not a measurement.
{"formula": "AgPdSbSe3", "space_group": "P2_12_12_1", "property": "electric field gradients and quadrupole couplings", "method": {"name": "r²SCAN+rVV10", "program": "dft", "known_error": "In our tests on 74 crystals, 83 quadrupole couplings of various elements lay typically 10% from the measured ones, and within 25% four times in five, though small ones can be far off."}, "notes": ["The gradients are for atoms at rest. Vzz is the tensor's principal value of largest size. A coupling is the size of eQVzz/h, for the isotope's tabulated quadrupole moment Q (Stone, IAEA, INDC(NDS)-0833, 2021). A site's number counts its element's sites in the structure's order.", "Spin–orbit coupling is left out, which can move the gradients at and beside Sb. In our tests it moved some heavy elements' by next to nothing, and Bi's in Bi₂Se₃ by over half.", "The remaining notes are on the crystal's structure and ground state.", "r²SCAN+rVV10 puts Cu's and Ag's filled d levels too high, so such a compound's gap is typically 0.6 to 1.1 eV too narrow, and can close."], "caution": "The crystal's structure or ground state is in some doubt; see the notes after the results.", "structure": {"cell": {"a": 4.88, "b": 8.28, "c": 14.028}, "sites": [["Ag", "4a", 0.0488, 0.1841, 0.4493], ["Pd", "4a", 0.0247, 0.5944, 0.7402], ["Sb", "4a", 0.0597, 0.1801, 0.1324], ["Se", "4a", 0.1987, 0.1015, 0.9197], ["Se", "4a", 0.2422, 0.3336, 0.7076], ["Se", "4a", 0.3023, 0.444, 0.4012]], "relaxed_in": "r²SCAN+rVV10", "starting_structure": "a calculated one from the Open Quantum Materials Database"}, "values": {"sites": {"Ag": {"Vzz_1e21_V_per_m2": -6.08, "asymmetry": 0.13}, "Pd": {"Vzz_1e21_V_per_m2": null}, "Sb": {"Vzz_1e21_V_per_m2": -17.2, "asymmetry": 0.5, "Vzz_axis": "at 44° to its shortest bond (to Se)", "isotope": "121Sb", "quadrupole_coupling_size_MHz": 226, "highest_NQR_line_MHz": 65.0}, "Se1": {"Vzz_1e21_V_per_m2": -18.4, "asymmetry": 0.79}, "Se2": {"Vzz_1e21_V_per_m2": -6.42, "asymmetry": 0.72}, "Se3": {"Vzz_1e21_V_per_m2": -22.0, "asymmetry": 0.36}}}, "ground_state": {"method": "r²SCAN+rVV10", "program": "dft", "energy_above_hull_meV_per_atom": 22, "magnetic_order": "none"}, "notes_on_the_results": {"notes": ["In 10²¹ V/m², Vzz comes out as +1.37 (asymmetry 0.49) at Pd. That isn't given as a value, since it's what is left of large parts that cancel, on which our codes have disagreed.", "By Löwdin's projections, Sb's p orbital along the axis of Vzz holds 0.95 electrons, and the two across it 0.80 each on average. These counts move charge from anions to cations, so they compare only between sites with like neighbours, and to about 0.03 electron. In our tests an imbalance of under 0.2 electron followed the gradient poorly.", "The remaining notes are on the crystal's structure and ground state.", "The crystal's relaxation moved far from the starting structure."]}, "run_times": {"this_property": ["r²SCAN+rVV10 single point with electric field gradients (24 atoms, 72 k-points): 40 s on 16 vCPUs (AMD EPYC).", "r²SCAN+rVV10 single point (24 atoms, 72 k-points): 49 s on 16 vCPUs (AMD EPYC).", "Together these used 24 vCPU-minutes."]}}